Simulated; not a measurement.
{"formula": "Fr2NaYbCl6", "space_group": "Fm-3m", "property": "electric field gradients and quadrupole couplings", "method": {"name": "r²SCAN+rVV10", "program": "dft", "known_error": "In our tests on 74 crystals, none a known magnet or with a U, 83 quadrupole couplings lay typically 10% from the measured ones, but small ones can be far off, and in four salts with nearly degenerate d orbitals Fe's Mössbauer splittings were mostly 1.6 to 3 times too large."}, "notes": ["The gradients are for atoms at rest. Vzz is the tensor's principal value of largest size. A coupling is the size of eQVzz/h, for the isotope's tabulated quadrupole moment Q (Stone, IAEA, INDC(NDS)-0833, 2021).", "Spin–orbit coupling is left out, which can move the gradients at and beside Yb. In our tests it moved some heavy elements' by next to nothing, and Bi's in Bi₂Se₃ by over half.", "We haven't compared a gradient at Fr with measurement, so the known error doesn't cover it.", "The gradients are those of the magnetic state, whose order, uneven filling of the orbitals or slight distortion can give a site a gradient or an asymmetry that the structure's symmetry forbids. Where it makes a site's atoms differ, the largest is given. An NQR line leaves out the hyperfine field of that order, which would split it.", "The remaining notes are on the crystal's structure and ground state.", "Nearly all the compounds of Fr from which the hull is built are copies of like elements' compounds, so a missing competing phase is likelier than usual.", "r²SCAN binds trivalent Yb too weakly, by about 0.6 eV for each Yb atom beyond its usual error, and divalent YbCl₂ by 0.4, in our tests against measurement. It also puts Yb's filled 4f levels too high, which narrows the gap of a compound of divalent Yb or closes it.", "Beside the open 4f shell of trivalent Ce, Eu or Yb, the gap in r²SCAN+rVV10 usually opens at the 4f levels, and was 4 to 8 times too narrow in our tests on five oxides.", "r²SCAN+rVV10 can choose the wrong magnetic order, or give one to a crystal that really has none."], "caution": "The crystal's structure or ground state is in some doubt; see the notes after the results.", "structure": {"cell": {"a": 10.636}, "sites": [["Fr", "8c", 0.25, 0.25, 0.25], ["Na", "4a", 0, 0, 0], ["Yb", "4b", 0.5, 0.5, 0.5], ["Cl", "24e", 0.2568, 0, 0]], "relaxed_in": "r²SCAN+rVV10", "starting_structure": "a guess, made by putting other elements into another crystal's structure, with its cell estimated from like compounds, by learned potentials and a fit to DFT's volumes"}, "values": {"sites": {"Fr": {"Vzz_1e21_V_per_m2": -0.2, "asymmetry": 0.0}, "Na": {"Vzz_1e21_V_per_m2": -0.009, "asymmetry": 0.0, "isotope": "23Na", "quadrupole_coupling_size_MHz": 0.024, "highest_NQR_line_MHz": 0.012}, "Yb": {"Vzz_1e21_V_per_m2": null}, "Cl": {"Vzz_1e21_V_per_m2": 4.43, "asymmetry": 0.15, "Vzz_axis": "along its bonds to Na and Yb", "isotope": "35Cl", "quadrupole_coupling_size_MHz": 8.75, "highest_NQR_line_MHz": 4.39}}}, "ground_state": {"method": "r²SCAN+rVV10", "program": "dft", "energy_above_hull_meV_per_atom": 0, "magnetic_order": "antiferromagnetic", "kind_of_order_is_decided_in_this_method": false}, "notes_on_the_results": {"notes": ["In 10²¹ V/m², Vzz comes out as −1.43 (asymmetry 0.00) at Yb. That isn't given as a value, since the f shell may be partly filled, and this calculation can't be relied on for which of its orbitals are filled.", "By Löwdin's projections, Cl's p orbital along the axis of Vzz holds 1.82 electrons, and the two across it 1.89 each on average. These counts move charge from anions to cations, so they compare only between sites with like neighbours, and to about 0.03 electron. In our tests an imbalance of under 0.2 electron followed the gradient poorly.", "The remaining notes are on the crystal's structure and ground state.", "The magnetic order is undecided, since the lowest states are too close to rank with confidence. The spins lie 7.5 Å or more apart and hardly couple, so they would be paramagnetic at all but the lowest temperatures.", "A distortion to a lower symmetry strains the crystal by up to 0.5%, which is averaged out in the structure that is given."]}, "run_times": {"this_property": ["r²SCAN+rVV10 single point with electric field gradients (20 atoms, 64 k-points, spin-polarised): 23 s on 16 vCPUs (AMD EPYC).", "r²SCAN+rVV10 single point (20 atoms, 64 k-points, spin-polarised): 44 s on 16 vCPUs (AMD EPYC).", "Together these used 18 vCPU-minutes."]}}